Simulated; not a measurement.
{"formula": "Fe2Pd4Au3", "space_group": "C2/m", "property": "magnetocrystalline anisotropy and orbital moments", "method": {"name": "r²SCAN with spin–orbit coupling, in the projected form, by second variation, summed by tetrahedra", "program": "dft", "known_error": "On 20 ferromagnetic metals in our tests, given their measured structures and orders, it had the measured easy direction for 16 and the anisotropy constant within a factor of two for 10, but another order can reverse its sign. r²SCAN has no unique form for spins that can tilt. On 60 random magnets with small cells, in the DFT code but with smearing, older PAW data and coarser k-meshes, the spin–orbit part in its multicollinear form, which we trust less, differed from the projected form's by a median of 21%, and had the other sign for 6. In the projected form, second variation came within 10% of self-consistent runs for 56 of the 58 of those that had both."}, "notes": ["The anisotropy field is 2K/M, the magnetic hardness is √(K/μ₀M²), and the bound on the energy product is for a coercivity as large as that field.", "With so heavy an element, second variation can be a third off a self-consistent result.", "The anisotropy is for 0 K, and includes the dipolar energy. We haven't tested the orbital moments against measurements.", "An element's sites are numbered as they come in the structure.", "The remaining notes are on the crystal's structure and ground state.", "r²SCAN puts the magnetic metals Cr, Fe and Co too low in energy beside many of their compounds, so one that has been made can seem unstable, most of all where that element is among its competing phases.", "r²SCAN can give a metal moments that are too large, or that the real one lacks, and can choose the wrong order."], "structure": {"cell": {"a": 9.218, "b": 2.811, "c": 11.594, "beta": 113.53}, "sites": [["Fe", "4i", 0.4487, 0, 0.7799], ["Pd", "4i", 0.2131, 0, 0.8853], ["Pd", "4i", 0.3163, 0, 0.3242], ["Au", "2a", 0, 0, 0], ["Au", "4i", 0.1026, 0, 0.437]], "relaxed_in": "r²SCAN", "starting_structure": "a calculated one from the Alexandria database"}, "values": {"anisotropy_constant_MJ_per_m3": 1.19, "anisotropy_energy_meV_per_magnetic_atom": 0.51, "easy_axis": "[1 0 −2]", "hard_axis": "[1 0 0.55]", "direction_is_clear_of_the_k_point_error": true, "anisotropy_field_T": 4.7, "magnetic_hardness_parameter": 1.92, "bound_on_the_energy_product_kJ_per_m3": 81, "spin_magnetisation_T": 0.64, "orbital_moments_μB": {"spins along [1 0 −2]": {"Fe": 0.068, "Pd1": 0.024, "Pd2": 0.021, "Au1": 0.022, "Au2": 0.013}, "spins along b": {"Fe": 0.027, "Pd1": 0.028, "Pd2": 0.02, "Au1": 0.029, "Au2": 0.019}}}, "ground_state": {"method": "r²SCAN", "program": "dft", "energy_above_hull_meV_per_atom": 68, "magnetic_order": "ferromagnetic"}, "notes_on_the_results": {"notes": ["Spin–orbit coupling is added to the collinear state by second variation. In r²SCAN the spin moments within atomic spheres are Fe 3.41, Pd1 0.23, Pd2 0.20, Au1 0.04 μB.", "The easiest direction is [1 0 −2]. Spins along b cost 0.51 meV per magnetic atom more, and along [1 0 0.55], the hardest, 0.78. The barrier between the first two is K = 1.19 MJ/m³, to within about 0.09 from the k-points and how they are summed.", "In meV per magnetic atom, the energy along b less that along [1 0 −2] is made of +0.56 from spin–orbit coupling in second variation with smearing, +0.02 from removing the smearing and −0.07 from the dipolar fields between the atoms (without a sample's shape). Half the change in each element's spin–orbit energy is Fe +0.54, Pd −0.44, Au +0.41. That splits what two elements cause together equally between them, and would add up to the first part if second order were exact.", "Orbital moments are means over a site's atoms, projected on orthogonalised (Löwdin) atomic orbitals, in second variation, and positive where parallel to the atom's spin.", "The dipolar part is summed over the spin density of the run without spin–orbit coupling. It leaves out each atom's field on itself, taking an atom to be all the points that lie nearest to it.", "In its projected form, r²SCAN sees the spin density only along the direction that is being tested, so a tilt of the spins away from that direction has no exchange field.", "The finest k-mesh has 2,560 points. The directions' energies are summed on it by tetrahedra, which have no smearing but converge more slowly with the k-mesh. The density, the spin and orbital moments and the elements' shares have a Gaussian smearing of 0.1 eV. The PAW data and the cutoff, of 561 eV, are the defaults of the DFT code."]}, "run_times": {"this_property": ["r²SCAN single point (9 atoms, 320 k-points, spin-polarised): 31 s on 8 vCPUs (Intel Xeon).", "NumPy and SciPy, dipolar sum over the spin density: 3 s on 8 vCPUs (Intel Xeon).", "r²SCAN single point with force-theorem magnetic anisotropy, continued from the converged state, 2 runs (9 atoms, 320 k-points, spin-polarised): 70 s and 4.2 min (2,560-point k-mesh for the non-self-consistent bands) on 8 vCPUs (Intel Xeon).", "Together these used 48 vCPU-minutes."]}}